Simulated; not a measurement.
{"formula": "Y2Mg3", "space_group": "P4/mmm", "property": "electric field gradients and quadrupole couplings", "method": {"name": "r²SCAN", "program": "dft", "known_error": "In our tests on 74 crystals, none a known magnet or with a U, 83 quadrupole couplings lay typically 10% from the measured ones, but small ones can be far off, and in four salts with nearly degenerate d orbitals Fe's Mössbauer splittings were mostly 1.6 to 3 times too large."}, "notes": ["The gradients are for atoms at rest. Vzz is the tensor's principal value of largest size. A coupling is the size of eQVzz/h, for the isotope's tabulated quadrupole moment Q (Stone, IAEA, INDC(NDS)-0833, 2021). A site's number counts its element's sites in the structure's order.", "The gradients are those of the magnetic state, whose order, uneven filling of the orbitals or slight distortion can give a site a gradient or an asymmetry that the structure's symmetry forbids. Where it makes a site's atoms differ, the largest is given. An NQR line leaves out the hyperfine field of that order, which would split it."], "caution": "Some of these results are doubtful; see the notes after them.", "structure": {"cell": {"a": 3.75, "c": 18.975}, "sites": [["Y", "2g", 0, 0, 0.1958], ["Y", "2g", 0, 0, 0.3971], ["Mg", "1a", 0, 0, 0], ["Mg", "1d", 0.5, 0.5, 0.5], ["Mg", "2h", 0.5, 0.5, 0.089], ["Mg", "2h", 0.5, 0.5, 0.2963]], "relaxed_in": "r²SCAN", "starting_structure": "a calculated one from the Alexandria database"}, "values": {"sites": {"Y1": {"Vzz_1e21_V_per_m2": 0.15, "asymmetry": 0.0}, "Y2": {"Vzz_1e21_V_per_m2": 0.21, "asymmetry": 0.0}, "Mg1": {"Vzz_1e21_V_per_m2": -0.88, "asymmetry": 0.0, "Vzz_axis": "along c", "isotope": "25Mg", "quadrupole_coupling_size_MHz": 4.21, "highest_NQR_line_MHz": 1.26}, "Mg2": {"Vzz_1e21_V_per_m2": -0.16, "asymmetry": 0.0, "Vzz_axis": "along c", "isotope": "25Mg", "quadrupole_coupling_size_MHz": 0.749, "highest_NQR_line_MHz": 0.225}, "Mg3": {"Vzz_1e21_V_per_m2": -0.5, "asymmetry": 0.0, "Vzz_axis": "along c (towards a neighbouring Mg)", "isotope": "25Mg", "quadrupole_coupling_size_MHz": 2.43, "highest_NQR_line_MHz": 0.729}, "Mg4": {"Vzz_1e21_V_per_m2": 0.46, "asymmetry": 0.0, "Vzz_axis": "along c", "isotope": "25Mg", "quadrupole_coupling_size_MHz": 2.19, "highest_NQR_line_MHz": 0.657}}}, "ground_state": {"method": "r²SCAN", "program": "dft", "energy_above_hull_meV_per_atom": 20, "magnetic_order": "ferrimagnetic", "kind_of_order_is_decided_in_this_method": false}, "notes_on_the_results": {"notes": ["At Y1 and Y2, a coarser mesh of k-points may change the gradient by up to a quarter, or by 0.04 × 10²¹ V/m² where it is small.", "The remaining notes are on the crystal's structure and ground state.", "The magnetic order is undecided, since a rougher run with opposed spins, which are slight within the atomic spheres, ended near or below parallel spins and wasn't followed up. DFT often gives a metal weak moments that the real one lacks, so this one's may not be real."]}, "run_times": {"this_property": ["r²SCAN single point with electric field gradients, 2 runs (10 atoms, spin-polarised): 39 s (1,452 k-points) and 46 s (864 k-points) on 16 vCPUs (AMD EPYC)."]}}